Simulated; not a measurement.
{"step": "Al(CH3CH(CH2)CH3)3* → Al(CH3CH(CH2)CH3)2* + CH3CH(CH2)CH3*", "covered_by": "Cu*, 40 in the cell, or 21.9 a nm²", "abbreviations": {"CH3CH(CH2)CH3": "isobutyl, C4H9"}, "face": "θ-CuAl₂(001)", "about": "Part of a network of reactions for the thermal atomic layer deposition of CuAl2 on itself. The slab was cut from the crystal at rev-vdW-DF2's lattice (a = 6.044, c = 4.870 Å), and is 7.1 Å thick, with its lowest 55% of atoms held and Al outermost. In rev-vdW-DF2 it had the lowest surface energy of 29 endings of 9 low-index faces that aren't polar, each in its smallest cell, at chemical potentials midway between those of the film's equilibria with its two neighbouring solids. In rev-vdW-DF2's tests of this slab with Cl, CO and an adatom, a finer k-mesh than the energies' moved an energy of adsorption by up to 0.07 eV (5.8%), a wider cell (where the site was the same) by 0.02 eV (1.8%), and more held layers by 0.10 eV (8.0%), where the percentages are of those energies' mean size. The film is taken to be this form of the crystal, though it may grow in another, or be amorphous.", "method": "Plane-wave PAW DFT in our DFT code. rev-vdW-DF2 made the structures and vibrations, from starts that learned potentials proposed, and r²SCAN+rVV10, optB88-vdW and RPBE are single points on those structures. optB88-vdW is close kin to rev-vdW-DF2, so their agreement shows little. RPBE has no dispersion, so it binds large fragments too weakly, to the slab and to each other. A star marks what is adsorbed. Energies are electronic, with no zero-point energy unless they say so. PET-MAD ran with D3 dispersion. The slab is Al80Cu30, with its lowest 60 atoms held, in a cell of 1.83 nm² by 27.5 Å, with a dipole correction. Its k-mesh is 2×2 shifted for structures and 3×3 for energies, which are extrapolated from a Gaussian smearing of 0.2 eV. Each energy had a search for lower electronic states. rev-vdW-DF2's also tested for a magnet, and the other methods have spin only where it found one. In a bond or a structure the slab's atoms are marked (s) and the layer's (l), and z is from the slab's highest atom under the layer alone. Atoms count as bonded within 1.22 times the sum of their covalent radii plus 0.1 Å, and hollows of different stacking aren't told apart. Wavenumbers are with the slab held still, so by the reduced mass the stretch of a bond to one of its atoms is too low, by up to about half where that atom is much the lighter. The layer is held still too, so the stretch of a heavy atom's bond to one of its light atoms can be several times too low. The layer serves as the surface. Its atoms stay near their places in the lowest arrangement found in which all touch the slab, and none of the slab's moves by over about 1.8 Å. Each energy is taken against that layer alone. Whatever the equation names is added to the whole layer. Whether such a layer would form, or last at a process's temperature, isn't tested here. Each reactant and product is at its lowest found, in a cell of its own with the whole layer.", "the_layer_alone_in_rev-vdW-DF2": {"copies_by_their_bonds": {"Cu to 1 Al": 15, "Cu to 4 Al": 12, "Cu to 6 Al and 2 Cu": 3, "Cu to 2 Al": 3, "Cu to 3 Al and 1 Cu": 2, "Cu to 3 Al": 2, "Cu to 7 Al and 2 Cu": 1, "Cu to 6 Al and 1 Cu": 1, "Cu to 6 Al": 1}, "contacts_of_bonding_length_between_copies": {"Cu–Cu": 100}, "it_rebuilds_the_face": "It moves atoms of the slab by up to about 1.6 Å."}, "search": "The learned potential PET-MAD began 18 scans and 40 guesses with the bonds half made, and refined the lowest. DFT tried 4 of its lowest paths, and a lower one may exist. Moves between sites are taken to be faster than the step.", "known_errors": ["Against 15 barriers of small molecules on Ru, Rh, Ir and NiAl, derived from measurements (three are those of functionals that match molecular beams, one of them RPBE), the mean absolute error was 0.41 eV (46% of the mean size) in rev-vdW-DF2, 0.50 (55%) in r²SCAN+rVV10, 0.35 (39%) in optB88-vdW and 0.16 (18%) in RPBE. On average rev-vdW-DF2 put the 7 from the gas 0.56 eV (77%) too low, the 5 splittings on the surface 0.29 eV (31%) too low and the 3 recombinations 0.28 eV (22%) too high. In rev-vdW-DF2, 29 differences between them of over 0.2 eV (0.87 on average) were 58% off, and 86% had the right sign. So rev-vdW-DF2 missed our pass mark (0.2 eV and 25%, with differences under 50% off and 85% right in sign). RPBE met it. Trends between faces are barely tested. No measured case had a halogen, a precursor or a large ligand, or was on Mo or a silicide.", "In all 26 whole reactions that were checked against tabulated enthalpies (of metal halides, carbonyls and RuO₄), all four methods put the way from the gaseous precursor to the film too far uphill, by a mean 1.6 to 1.9 eV a molecule (47% to 57% of the mean size). Their spread doesn't show this error, and how it's shared among the steps is unknown.", "That check is of clean faces. Among spectators only two values were checked, water's binding among O on Ru and CO's barrier to burning among O on Rh (with 0.44 of a layer, against the measured 0.5), and the mean absolute error was 0.18 eV (20% of the mean size) in rev-vdW-DF2, 0.33 (37%) in r²SCAN+rVV10, 0.18 (21%) in optB88-vdW and 0.27 (30%) in RPBE. These are too few for a pass.", "A lower arrangement may exist. A fragment that is no step's reactant has seldom had such a start.", "Of 161 random states and tops on covered faces, a search twice as long from another seed found one lower by over 0.1 eV for 29 (18%), by 1.12 eV at most, and only a higher one for 25. It found one for 1 of the 2 that had none.", "In 14 random cases with no spin in the narrower cells, VASP's r²SCAN+rVV10 gave the saddles' heights over their two ends within 0.008 eV of this program's on average (1.0% of their mean size), and 0.04 eV at worst."], "outcome": "The top is a saddle that was converged on DFT's forces, with a negative curvature along its mode. DFT relaxations from its two sides gave the structures before and after it. Those could stop at 0.05 eV/Å, so either may be a shelf and no true minimum.", "top_above_the_reactants_eV": {"covered": {"rev-vdW-DF2": 0.22, "r²SCAN+rVV10": 0.19, "optB88-vdW": 0.24, "RPBE": 0.14, "range": "0.10 eV, 51% of their mean size (0.05 eV without RPBE)"}}, "top_above_the_free_molecule_eV": {"covered": {"rev-vdW-DF2": -2.01, "r²SCAN+rVV10": -2.66, "optB88-vdW": -2.09, "RPBE": 0.09, "range": "2.75 eV, 161% of their mean size (0.65 eV without RPBE)", "signs": "differ, but only by RPBE's"}}, "rates": {"about": "By transition-state theory, at kT/h over the highest in free energy of the top and the two sides, with no tunnelling, diffusion or count of equivalent paths. Where two fragments meet, a constant is per site, and is to be multiplied by both coverages. The adsorbate's atoms vibrate harmonically on a rigid slab, with imaginary modes and those under 50 cm⁻¹ raised to that, which understates the entropy of what is loosely bound. They leave out the layer's own vibrations and the entropy of its arrangements. The products apart have no energy here, so no rise to them is counted.", "°C": [200, 300, 400], "forward": {"rev-vdW-DF2_zero_point_change_to_the_top_eV": -0.02, "rev-vdW-DF2_prefactor_over_the_top_at_300_°C_per_s": "8.5e+12", "log10_rate_constant_per_s": {"rev-vdW-DF2": [10.8, 11.2, 11.5], "r²SCAN+rVV10": [11.0, 11.4, 11.6], "optB88-vdW": [10.5, 10.9, 11.3], "RPBE": [11.5, 11.8, 12.0], "range": [1.0, 0.9, 0.7], "range_without_RPBE": [0.5, 0.5, 0.3]}}, "from_the_gas": {"about": "Of an ideal gas that is trapped at every collision, and then either leaves or takes this step, on 15 sites a nm².", "collisions_per_site_and_s_at_10_Pa": [5700.0, 5200.0, 4800.0], "log10_chance_per_collision": {"rev-vdW-DF2": [0.0, 0.0, 0.0], "r²SCAN+rVV10": [0.0, 0.0, 0.0], "optB88-vdW": [0.0, 0.0, 0.0], "RPBE": [-7.8, -7.6, -7.3], "range": [7.8, 7.6, 7.3], "range_without_RPBE": [0.0, 0.0, 0.0]}}}, "in_rev-vdW-DF2": {"apart": {"Al(CH3CH(CH2)CH3)3*": "Al to 3 Cu; C to 1 Cu (×2)"}, "along_the_path": {"before": {"eV_against_the_top_on_the_structures_mesh": -0.24, "parting_Al1–C2_Å": 2.25, "bonded": "Al to 3 Cu; C to 1 Cu (×2)"}, "top": {"eV_against_the_top_on_the_structures_mesh": 0.0, "parting_Al1–C2_Å": 3.28, "bonded": "Al to 4 Cu; C to 1 Cu (×2); H to 1 Cu"}, "after": {"eV_against_the_top_on_the_structures_mesh": -0.05, "parting_Al1–C2_Å": 3.83, "bonded": "Al to 4 Cu; C to 2 Cu; C to 1 Cu"}}, "at_the_top": {"bonds_to_the_slab_Å": {"Al1–Cu(l)": [2.42, 2.5, 2.6, 2.75], "C2–Cu(l)": [2.05], "H6–Cu(l)": [1.84], "C28–Cu(l)": [2.24]}, "own_bonds_Å": {"C2–C5": 1.55, "C5–C7": 1.53, "C5–C11": 1.53, "Al1–C15": 1.98, "C15–C18": 1.54, "C18–C20": 1.53, "C18–C24": 1.53, "Al1–C28": 2.1, "C28–C31": 1.54, "C31–C33": 1.53, "C31–C37": 1.53}, "bader_charge_e": 0.24, "bader_charges_e": {"Al1": 1.89, "C2": -0.27, "C5": 0.05, "C7": 0.03, "C11": 0.02, "C15": -0.67, "C18": 0.08, "C20": 0.01, "C24": 0.02, "C28": -0.64, "C31": 0.09, "C33": 0.03, "C37": 0.01}, "work_function_eV": {"the_layer_alone": 4.74, "with_it": 4.29}, "wavenumbers_cm-1": "56i 41 47 51 66 68 73 83 87 90 97 101 125 135 151 168 201 220 232 240 244 250 267 275 292 307 355 360 368 382 396 401 419 515 523 560 579 638 666 792 799 803 879 889 899 924 926 927 938 938 941 987 991 998 1029 1045 1049 1110 1138 1142 1151 1151 1157 1167 1180 1186 1237 1285 1290 1294 1302 1341 1341 1343 1350 1360 1360 1366 1376 1385 1411 1417 1423 1427 1430 1430 1432 1441 1442 1442 1445 1449 1452 2512 2744 2768 2868 2880 2891 2896 2897 2904 2914 2916 2925 2930 2953 2959 2963 2969 2977 2979 2981 2989 2989 2993 2995 2998 3000 3006", "structure_Å": "Al1 0.00 0.00 3.66; C2 1.56 2.79 4.37; H3 0.96 3.70 4.52; H4 1.12 2.03 5.04; C5 3.00 3.02 4.89; H6 3.66 3.61 4.17; C7 2.98 3.91 6.14; H8 2.40 3.42 6.93; H9 4.00 4.08 6.52; H10 2.52 4.88 5.92; C11 3.74 1.71 5.15; H12 3.76 1.07 4.25; H13 4.79 1.90 5.45; H14 3.25 1.15 5.96; C15 1.18 -1.03 4.87; H16 2.20 -0.64 4.71; H17 0.93 -0.82 5.93; C18 1.18 -2.55 4.63; H19 1.33 -2.73 3.53; C20 -0.15 -3.19 5.01; H21 -0.99 -2.76 4.45; H22 -0.35 -3.05 6.09; H23 -0.15 -4.28 4.80; C24 2.35 -3.24 5.34; H25 2.27 -3.11 6.43; H26 3.31 -2.81 5.01; H27 2.37 -4.32 5.12; C28 -1.85 0.51 4.53; H29 -2.85 0.61 4.05; H30 -1.93 -0.48 5.01; C31 -1.76 1.62 5.60; H32 -0.74 1.62 6.05; C33 -2.76 1.35 6.73; H34 -3.79 1.34 6.34; H35 -2.57 0.37 7.21; H36 -2.69 2.12 7.51; C37 -2.00 3.00 4.99; H38 -1.33 3.21 4.15; H39 -1.87 3.80 5.74; H40 -3.04 3.07 4.61; Cu(l) -1.25 -1.67 1.86; Cu(l) 0.95 2.14 2.53; Cu(l) 0.43 -0.03 1.20; Cu(l) -1.84 0.77 2.30; Cu(l) 2.96 3.57 2.47"}}, "notes": ["On the clean face's lowest proposed path DFT found no saddle, as it only falls towards the products, so there is no top to compare."], "doubts": ["Some of these results are doubtful; see the notes after them."], "notes_on_the_results": {"doubts": ["The layer itself may not last. In rev-vdW-DF2 a structure of it in which one of the slab's atoms left its site lay 0.98 eV lower, and was set aside."]}, "run_times": ["a search for a fragment's layers with the learned potential PET-MAD (153 atoms): 6,309 s on 16 vCPUs (AMD EPYC).", "anneals by molecular dynamics, and relaxations with a learned potential, and not DFT (150 atoms): 49 s on one shared H100.", "relaxations with a learned potential, and not DFT (150 atoms): 2 s on one shared H100.", "rev-vdW-DF2 relaxation of a slab in our DFT code, 4 runs (150 atoms): 393 to 1,062 s each on 16 vCPUs (AMD EPYC, Intel Xeon).", "a run of our DFT code that needed more memory, 3 runs (150 to 190 atoms): 396 to 1,022 s each on 16 vCPUs (AMD EPYC, Intel Xeon).", "rev-vdW-DF2 single point on a slab in our DFT code, with a search for lower electronic states, 3 runs (150 to 190 atoms): 396 to 1,197 s each on 32 vCPUs (Intel Xeon).", "a search for a fragment's poses with the learned potential PET-MAD (190 atoms): 3,963 s on 16 vCPUs (Intel Xeon).", "a search for a step's saddles with the learned potential PET-MAD (190 atoms): 2,933 s on 16 vCPUs (Intel Xeon).", "rev-vdW-DF2 search for a saddle and its ends in our DFT code, with the learned potential PET-MAD choosing the steps (190 atoms): 3,679 s on 16 vCPUs (AMD EPYC).", "r²SCAN+rVV10 single point on a slab in our DFT code, with a search for lower electronic states, 2 runs (150 to 190 atoms): 415 to 1,019 s each on 16 vCPUs (Intel Xeon).", "optB88-vdW single point on a slab in our DFT code, with a search for lower electronic states, 2 runs (150 to 190 atoms): 139 to 356 s each on 16 vCPUs (Intel Xeon).", "RPBE single point on a slab in our DFT code, with a search for lower electronic states, 2 runs (150 to 190 atoms): 112 to 128 s each on 16 vCPUs (AMD EPYC, Intel Xeon).", "rev-vdW-DF2 single point on a slab in our DFT code, with a search for lower electronic states (150 atoms): 130 s on 16 vCPUs (Intel Xeon).", "rev-vdW-DF2 force constants of an adsorbate by finite differences in our DFT code, 7 runs (190 atoms): 1,839 to 3,452 s each on 16 vCPUs (AMD EPYC, Intel Xeon)."]}